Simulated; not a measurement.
{"material": "amorphous SiO₂/largely crystalline HfO₂ with an oxide layer of 50% Gd and 50% La", "family": "dipole layers between amorphous silica and largely crystalline hafnia", "design": {"dopant": "La", "codopant": "Gd", "share": 50}, "added_cations_1e14_per_cm2": {"Gd": 3.63, "La": 3.63}, "method": "Learned potentials made this structure. NEP89 quenched the two films, and PET-MAD relaxed them, and then, with every mass set to 25 u, melted the middle of the stack at 5000 K, held it at 3200 K for 4.5 ps, cooled it to 1400 K in 9 ps and then to 100 K, and relaxed it. r²SCAN in VASP at 420 eV (PAW, Γ point, dipole correction) then relaxed it for up to 12 steps, towards 0.12 eV/Å. Atoms tagged 0 stayed where the potentials put them, and those tagged 2 moved as one body. A threshold shift is the vacuum step of a blank, which is the same stack with a layer of HfO₂, less this stack's. The learned potential is poor for open 4f shells, so it melted Y in place of Gd, and only the DFT relaxation tells the two apart. There Gd is trivalent, with its 4f electrons held in the core, so their levels are left out of the gap. Our DFT code has no PAW file of Eu, Gd or Yb with 4f in the core, so VASP calculated these cells. The undoped ones are our DFT code's.", "check_against_measurements": "This method missed its check: for six elements, differences between mean shifts were 0.32 V off, where 0.25 was allowed and predicting no change gives 0.44. That supports a large change's direction, and not its size. The other quantities are unchecked. Measured with Gd alone, in other stacks: about −0.35 V from a cap of unknown dose, though +0.11 V without the gate's silicon overlayer (Caraveo-Frescas et al., Applied Physics Letters, 2012).", "limits": "There is no silicon channel, gate metal or fixed charge, and the layer was put at the interface by hand. The potentials have no explicit long-range electrostatics. PET-MAD's energies favour large dipoles more than r²SCAN's do, so it probably exaggerates differences between layers. The slab's free faces can set its gap. The melt's height is fixed by an assumed volume for each oxide, which the added thickness mostly repeats.", "note": "This is one small glass. Its step scatters from glass to glass by 0.6 to 1.2 V, depending on the layer, so only the mean of many is a prediction. A state's shares are of its weight inside VASP's PAW spheres, and another division would give other shares.", "zero_of_the_shifts": "The blank only adds HfO₂ to HfO₂, which should shift nothing, yet its vacuum step lies 0.26 ± 0.05 V from that of the stack with no layer, for an unknown cause. So the zero of these shifts is unsure by about that much, and those from the blank were mostly more negative than the measured ones.", "threshold_shift_of_all_cells_V": {"mean": -0.617, "standard_error": 0.077, "cells": 128, "mean_from_the_stack_with_no_layer": -0.352}, "r2SCAN": {"vacuum_step_hafnia_less_silica_eV": -1.376, "slab_gap_eV": 4.087, "highest_filled_state_shares": {"Si": 0.0, "O": 0.89, "Hf": 0.0, "Gd": 0.05, "La": 0.06}, "lowest_empty_state_shares": {"Si": 0.0, "O": 0.15, "Hf": 0.85, "Gd": 0.0, "La": 0.0}, "threshold_shift_V": -0.042, "largest_force_left_eV_per_angstrom": 0.131, "dopants": {"Gd": {"effective_coordination_number": 4.97, "oxygen_bond_angstrom": 2.279, "share_of_its_oxygens_on_Si": 0.71, "share_of_its_oxygens_on_Hf": 0.35}, "La": {"effective_coordination_number": 4.98, "oxygen_bond_angstrom": 2.406, "share_of_its_oxygens_on_Si": 0.6, "share_of_its_oxygens_on_Hf": 0.4}}, "Si_O_Si_bridges": 39, "oxygens_on_one_Si": 18, "O_O_bonds": 0}, "structure_from_the_learned_potentials": {"cell_angstrom": [10.5, 10.5, 30.0], "elements": "Si O O Si Si Si Si O O Si Si O Si O O O O O O Si O O Si O O O O Si O Si O Si O O O O O O Si O O O Si O Si O Si Si O Si O Si Si O O Si O O O O O O O Si O Si O O O O O O O O O Hf Hf Hf O O O Hf O Hf O Hf O Hf Hf Hf O O O Hf O O Hf Hf O O Hf Hf O O O Hf O O Hf O O Hf O O O O O Hf Hf O O Hf O O Hf O O Hf Hf O O O O O O O O O O O Hf O O O Gd La O O O O O O O O O Gd La La Gd O La O O Gd", "tags": "00011000001101010111011001100101111101110100111110001101111001001010101012121222221222212211211211212121112211121121212211221222211121121121112211111111111111111111", "positions_angstrom": [[0.76, 0.581, 6.168], [4.452, 4.374, 8.334], [8.65, 3.185, 7.057], [4.276, 2.362, 11.346], [9.412, 4.042, 10.848], [4.683, 7.5, 6.868], [5.706, 1.906, 6.261], [0.191, 9.733, 6.875], [2.17, 0.05, 5.516], [8.631, 1.666, 6.468], [6.166, 7.138, 10.862], [5.751, 2.528, 11.969], [9.533, 9.768, 8.018], [1.214, 4.632, 17.159], [4.379, 6.017, 6.255], [8.894, 5.42, 11.549], [1.183, 1.844, 7.094], [2.124, 8.483, 10.144], [7.376, 6.682, 15.351], [2.904, 8.522, 14.941], [5.341, 3.475, 5.996], [5.647, 10.096, 9.603], [7.332, 2.083, 12.134], [3.704, 10.429, 7.771], [3.813, 7.754, 8.224], [4.832, 10.236, 12.17], [10.391, 7.424, 10.919], [9.352, 4.511, 7.661], [2.787, 3.875, 6.357], [7.386, 5.095, 15.81], [4.206, 8.718, 5.877], [1.389, 3.191, 16.313], [10.312, 9.704, 9.438], [3.678, 3.828, 10.916], [4.673, 0.969, 14.57], [1.918, 7.281, 14.881], [7.197, 1.58, 5.718], [6.796, 8.571, 11.437], [3.22, 4.371, 9.426], [6.118, 6.07, 12.018], [8.646, 0.603, 7.711], [7.288, 0.522, 11.514], [1.56, 3.396, 7.305], [2.054, 3.38, 8.85], [3.269, 7.434, 9.699], [0.884, 3.673, 14.852], [9.772, 6.61, 12.212], [3.842, 0.364, 13.318], [4.585, 7.546, 10.622], [7.62, 7.162, 8.016], [9.89, 1.242, 5.475], [4.726, 0.668, 8.801], [6.07, 9.984, 11.165], [2.736, 9.798, 13.817], [8.622, 8.436, 8.013], [0.591, 8.873, 10.632], [7.005, 6.821, 9.499], [4.064, 1.528, 9.985], [7.96, 1.824, 13.601], [9.582, 4.357, 9.257], [0.354, 4.46, 7.026], [8.971, 7.622, 13.177], [4.675, 0.869, 5.541], [4.265, 4.461, 6.71], [0.414, 9.776, 11.939], [3.661, 10.243, 6.146], [2.711, 5.883, 9.74], [8.454, 5.859, 7.432], [4.486, 8.143, 14.756], [5.608, 1.663, 7.878], [8.209, 2.953, 11.116], [6.298, 7.531, 7.129], [4.95, 5.022, 20.875], [6.572, 1.586, 24.523], [4.947, 8.64, 20.87], [5.134, 1.585, 22.997], [6.127, 1.571, 19.075], [10.39, 5.08, 22.993], [6.247, 10.334, 22.71], [9.017, 5.079, 24.461], [3.721, 6.84, 22.518], [10.384, 1.584, 22.994], [10.131, 5.038, 20.902], [5.132, 8.586, 23.003], [3.719, 10.338, 22.514], [7.72, 10.333, 24.095], [8.979, 3.325, 22.51], [3.806, 6.872, 20.428], [7.722, 6.832, 24.095], [7.723, 3.33, 24.093], [6.128, 1.591, 16.905], [2.769, 9.273, 16.419], [3.761, 8.59, 24.475], [0.794, 4.855, 19.166], [2.605, 8.338, 19.855], [8.973, 6.835, 22.51], [3.533, 10.159, 20.326], [8.74, 10.316, 20.4], [1.32, 8.585, 24.522], [8.014, 7.536, 18.418], [2.47, 6.835, 24.099], [8.612, 3.363, 20.424], [6.256, 3.333, 22.702], [10.094, 1.548, 20.813], [8.425, 10.023, 15.459], [3.595, 3.457, 20.41], [1.006, 3.332, 22.702], [6.578, 5.081, 24.523], [0.53, 1.588, 18.938], [0.066, 6.691, 18.952], [7.312, 3.206, 18.8], [2.472, 3.332, 24.096], [5.196, 6.812, 18.974], [9.892, 10.436, 18.662], [0.999, 6.834, 22.709], [8.847, 4.498, 16.048], [0.997, 10.336, 22.708], [9.009, 6.992, 20.283], [2.468, 10.336, 24.099], [9.013, 8.584, 24.465], [0.383, 5.889, 13.152], [6.319, 8.614, 19.092], [3.763, 1.585, 24.471], [3.728, 3.331, 22.514], [6.137, 4.926, 18.979], [6.248, 6.835, 22.711], [1.326, 5.082, 24.522], [10.384, 8.585, 22.995], [5.139, 5.082, 22.998], [7.321, 10.418, 18.888], [7.686, 5.281, 20.233], [10.138, 8.662, 20.838], [8.969, 10.335, 22.508], [6.236, 8.76, 17.036], [4.596, 1.565, 20.729], [6.573, 8.584, 24.525], [2.05, 0.32, 19.223], [4.786, 10.268, 18.759], [1.32, 1.588, 24.524], [7.5, 1.602, 20.691], [8.112, 8.242, 16.422], [9.896, 3.369, 18.911], [3.766, 5.083, 24.467], [9.013, 1.579, 24.468], [4.786, 3.109, 15.5], [8.389, 1.896, 15.979], [1.865, 2.992, 19.628], [0.297, 3.524, 11.433], [0.361, 2.019, 16.886], [10.031, 7.746, 16.434], [7.622, 8.551, 20.667], [3.9, 4.607, 14.165], [4.781, 3.364, 18.832], [3.283, 1.742, 12.507], [6.57, 4.294, 14.659], [0.238, 5.941, 15.387], [8.999, 9.83, 13.077], [0.99, 8.734, 18.1], [4.806, 10.177, 16.442], [2.895, 2.658, 16.392], [1.902, 4.161, 12.852], [6.267, 5.001, 17.007], [2.558, 5.35, 20.04], [5.363, 6.184, 13.982]]}, "structure_after_r2SCAN": {"cell_angstrom": [10.5, 10.5, 30.0], "elements": "Si O O Si Si Si Si O O Si Si O Si O O O O O O Si O O Si O O O O Si O Si O Si O O O O O O Si O O O Si O Si O Si Si O Si O Si Si O O Si O O O O O O O Si O Si O O O O O O O O O Hf Hf Hf O O O Hf O Hf O Hf O Hf Hf Hf O O O Hf O O Hf Hf O O Hf Hf O O O Hf O O Hf O O Hf O O O O O Hf Hf O O Hf O O Hf O O Hf Hf O O O O O O O O O O O Hf O O O Gd La O O O O O O O O O Gd La La Gd O La O O Gd", "tags": "00011000001101010111011001100101111101110100111110001101111001001010101012121222221222212211211211212121112211121121212211221222211121121121112211111111111111111111", "positions_angstrom": [[0.76, 0.581, 6.168], [4.452, 4.374, 8.334], [8.65, 3.185, 7.057], [4.313, 2.376, 11.307], [9.448, 4.053, 10.845], [4.683, 7.5, 6.868], [5.706, 1.906, 6.261], [0.191, 9.733, 6.875], [2.17, 0.05, 5.516], [8.631, 1.666, 6.468], [6.186, 7.142, 10.853], [5.795, 2.53, 11.902], [9.533, 9.768, 8.018], [1.333, 4.725, 17.083], [4.379, 6.017, 6.255], [8.98, 5.433, 11.583], [1.183, 1.844, 7.094], [2.149, 8.499, 10.143], [7.555, 6.76, 15.328], [3.028, 8.616, 14.933], [5.341, 3.475, 5.996], [5.673, 10.106, 9.588], [7.374, 2.1, 12.084], [3.704, 10.429, 7.771], [3.813, 7.754, 8.224], [4.907, 10.259, 12.161], [10.363, 7.49, 10.848], [9.352, 4.511, 7.661], [2.787, 3.875, 6.357], [7.514, 5.169, 15.746], [4.206, 8.718, 5.877], [1.496, 3.268, 16.267], [10.33, 9.744, 9.424], [3.714, 3.839, 10.886], [4.79, 1.055, 14.52], [2.121, 7.321, 14.843], [7.197, 1.58, 5.718], [6.836, 8.576, 11.411], [3.217, 4.384, 9.414], [6.159, 6.087, 12.018], [8.646, 0.603, 7.711], [7.352, 0.536, 11.467], [1.56, 3.396, 7.305], [2.054, 3.38, 8.85], [3.28, 7.441, 9.7], [0.972, 3.704, 14.8], [9.885, 6.643, 12.172], [3.933, 0.423, 13.301], [4.601, 7.544, 10.621], [7.62, 7.162, 8.016], [9.89, 1.242, 5.475], [4.726, 0.668, 8.801], [6.128, 10.0, 11.139], [2.818, 9.874, 13.814], [8.622, 8.436, 8.013], [0.621, 8.918, 10.602], [7.01, 6.813, 9.491], [4.052, 1.522, 9.974], [7.998, 1.856, 13.552], [9.582, 4.357, 9.257], [0.354, 4.46, 7.026], [9.154, 7.624, 13.232], [4.675, 0.869, 5.541], [4.265, 4.461, 6.71], [0.485, 9.811, 11.922], [3.661, 10.243, 6.146], [2.708, 5.892, 9.742], [8.454, 5.859, 7.432], [4.634, 8.312, 14.78], [5.608, 1.663, 7.878], [8.226, 2.988, 11.073], [6.298, 7.531, 7.129], [5.134, 5.127, 20.788], [6.751, 1.698, 24.42], [5.137, 8.74, 20.793], [5.313, 1.697, 22.895], [6.309, 1.678, 19.024], [10.568, 5.192, 22.89], [6.425, 10.446, 22.608], [9.196, 5.191, 24.359], [3.899, 6.952, 22.415], [10.563, 1.696, 22.892], [10.322, 5.144, 20.818], [5.311, 8.698, 22.9], [3.897, 10.45, 22.412], [7.898, 10.445, 23.993], [9.158, 3.437, 22.407], [3.996, 6.978, 20.332], [7.901, 6.944, 23.993], [7.902, 3.442, 23.991], [6.315, 1.678, 16.877], [2.861, 9.354, 16.408], [3.94, 8.702, 24.372], [0.978, 4.956, 19.088], [2.824, 8.449, 19.761], [9.151, 6.947, 22.408], [3.718, 10.259, 20.25], [8.913, 10.428, 20.326], [1.499, 8.697, 24.42], [8.208, 7.631, 18.367], [2.648, 6.947, 23.997], [8.793, 3.485, 20.341], [6.434, 3.445, 22.599], [10.278, 1.66, 20.744], [8.579, 10.081, 15.395], [3.774, 3.569, 20.31], [1.185, 3.444, 22.6], [6.757, 5.193, 24.42], [0.706, 1.7, 18.892], [0.253, 6.785, 18.892], [7.473, 3.325, 18.758], [2.65, 3.444, 23.994], [5.393, 6.919, 18.904], [10.053, 10.565, 18.609], [1.178, 6.946, 22.607], [8.959, 4.533, 15.985], [1.176, 10.448, 22.606], [9.196, 7.092, 20.201], [2.646, 10.448, 23.996], [9.192, 8.697, 24.363], [0.607, 5.969, 13.012], [6.512, 8.713, 19.04], [3.941, 1.697, 24.369], [3.906, 3.443, 22.411], [6.315, 5.032, 18.918], [6.426, 6.948, 22.609], [1.505, 5.194, 24.42], [10.562, 8.697, 22.892], [5.317, 5.194, 22.896], [7.481, 10.518, 18.854], [7.874, 5.399, 20.154], [10.325, 8.769, 20.747], [9.148, 10.447, 22.406], [6.439, 8.846, 17.002], [4.785, 1.68, 20.651], [6.752, 8.696, 24.423], [2.215, 0.44, 19.211], [4.969, 10.371, 18.705], [1.499, 1.7, 24.421], [7.691, 1.718, 20.613], [8.289, 8.311, 16.378], [10.075, 3.476, 18.848], [3.945, 5.196, 24.365], [9.191, 1.691, 24.366], [4.905, 3.176, 15.513], [8.547, 1.987, 15.908], [2.034, 3.11, 19.564], [0.323, 3.502, 11.426], [0.478, 2.096, 16.848], [10.209, 7.859, 16.392], [7.817, 8.653, 20.597], [3.969, 4.63, 14.121], [4.957, 3.475, 18.746], [3.336, 1.766, 12.484], [6.681, 4.382, 14.6], [0.357, 6.055, 15.28], [9.061, 9.853, 13.044], [1.135, 8.852, 18.083], [4.958, 10.238, 16.394], [2.993, 2.722, 16.385], [1.981, 4.124, 12.803], [6.396, 5.096, 16.946], [2.776, 5.456, 19.892], [5.394, 6.251, 13.993]]}, "run_times": ["melt and quench of 2 cells with the learned potential PET-MAD, 64 runs (164 atoms): 2,233 to 5,214 s each on 4 vCPUs (AMD EPYC, Intel Xeon).", "r²SCAN relaxation in VASP, 128 runs (164 atoms): 1,324 to 6,794 s each on 16 vCPUs (AMD EPYC, Intel Xeon).", "HSE06 single point in VASP, 4 runs (164 atoms): 1,535 to 2,508 s each on 16 vCPUs (AMD EPYC)."]}